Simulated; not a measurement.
{"formula": "AgCrSnS4", "space_group": "Imma", "property": "surface energy and band edges", "of": {"face": "(0 0 1)", "terminations": ["half a plane of S, with 2 Sn at 0.17 Å beneath it as cut", "half a plane of S, with Ag at 1.31 Å beneath it as cut"]}, "method": {"name": "r²SCAN on a slab, with HSE06 for the band edges that are marked so", "program": "dft"}, "notes": ["The cut leaves half of one plane on each side, and a face that ends in a whole plane can have very different values.", "The cut breaks 7.3 Sn–S (2.55 to 2.58 Å), 5.4 Ag–S (2.52 Å) and 1.8 Cr–S (2.44 Å) bonds per nm², for the two new faces together.", "The slab's two sides differ, so its energy and stress are their means, and any pair of numbers is in the order of the terminations.", "The slab is bare and stoichiometric. A learned potential (PET-OMat) chose its cut and starting positions, from which r²SCAN relaxed it, with its middle held.", "The values leave out spin–orbit coupling.", "The remaining notes are on the crystal's structure and ground state.", "r²SCAN can choose the wrong magnetic order, or give one to a crystal that really has none."], "caution": "Some of these results are doubtful; see the notes after them.", "structure": {"cell": {"a": 7.307, "b": 7.547, "c": 10.439}, "sites": [["Ag", "4e", 0, 0.25, 0.6419], ["Cr", "4c", 0.25, 0.25, 0.25], ["Sn", "4a", 0, 0, 0], ["S", "8h", 0, 0.0354, 0.2434], ["S", "8i", 0.2403, 0.25, 0.0166]], "relaxed_in": "r²SCAN", "starting_structure": "a calculated one from the Materials Project", "slab": {"atoms": 112, "thickness_A": 20.9, "surface_cell": {"a": 7.31, "b": 15.09, "gamma": 90.0}}}, "values": {"mean_surface_energy_J_per_m2": null, "ionisation_energy_eV": null, "electron_affinity_eV": null}, "ground_state": {"method": "r²SCAN", "program": "dft", "energy_above_hull_meV_per_atom": 0, "magnetic_order": "antiferromagnetic"}, "notes_on_the_results": {"notes": ["Those differ slightly, which adds to the error of any difference between the runs, and can by itself fail a check.", "The slab, or the cell that it's set against, may not have kept the crystal's state of spins and orbitals, since the slab has under a quarter of that cell's gap. So its figures are unreliable, and none is given as a value.", "The remaining notes are on the crystal's structure and ground state.", "Without a U, the gap in r²SCAN of a compound with moments on an open d shell can be several times too narrow."], "on_the_method": {"known_error": "None applies, since it gives no value."}}, "run_times": {"this_property": ["The learned potential PET-OMat, first guess at the structure, which DFT may not use (28 atoms): 9 s on 4 vCPUs (Intel Xeon).", "The learned potential PET-OMat, screening and relaxations of candidate slabs, 4 runs: from 56 s (at most 96 atoms, 1 face) to 8.9 min (at most 197 atoms, 5 faces) on 16 vCPUs, summing to 14 min.", "r²SCAN single point, 29 runs (spin-polarised): from 18 s (28 atoms, 63 k-points) to 16 min (112 atoms, 32 k-points, cell with vacuum) on 16 vCPUs, summing to 1.8 h.", "r²SCAN single point (28 atoms, 9 k-points, spin-polarised, cell with vacuum): 88 s on 4 vCPUs (Intel Xeon).", "r²SCAN relaxation in a fixed cell, 13 runs (spin-polarised, cell with vacuum): from 58 s (28 atoms, 12 k-points, 5 steps) to 12 min (56 atoms, 9 k-points, 14 steps) on 16 vCPUs, summing to 53 min.", "HSE06 single point with band energies (28 atoms, 18 k-points, bands at 1 k-point, spin-polarised): 58 s on 32 vCPUs (Intel Xeon).", "PBEsol+U single point (28 atoms, 4 k-points, spin-polarised): 14 s on 4 vCPUs (AMD EPYC).", "HSE06 single point (28 atoms, 18 k-points, spin-polarised): 3.2 min on 32 vCPUs (AMD EPYC).", "r²SCAN single point with band energies (28 atoms, 18 k-points, bands at 1 k-point, spin-polarised): 38 s on 4 vCPUs (Intel Xeon).", "r²SCAN single point with band energies, 3 runs (spin-polarised): from 21 s (28 atoms, 32 k-points, bands at 1 k-point) to 8.3 min (84 atoms, 9 k-points, bands at 14 k-points, cell with vacuum) on 16 vCPUs (Intel Xeon), summing to 13 min.", "HSE06 single point, 5 runs (spin-polarised, cell with vacuum): from 3.9 min (28 atoms, 9 k-points) to 37 min (56 atoms, 6 k-points) on 16 vCPUs (Intel Xeon), summing to 99 min.", "Together these used 78 vCPU-hours.", "These runs were for 6 cuts of its faces together."]}}